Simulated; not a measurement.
{"formula": "Cd2OS", "space_group": "Cmc2_1", "property": "Seebeck coefficient against doping and temperature", "of": {"carriers": "holes"}, "method": {"name": "Boltzmann equation at a constant relaxation time, on r²SCAN's bands with spin–orbit coupling", "program": "The DFT code and BoltzTraP2 26.3.1", "known_error": "In our tests on 18 doped crystals with gaps under 1 eV in r²SCAN, it missed 76 measured coefficients by 24 μV/K in the median, and nine in ten by under 100."}, "notes": ["BoltzTraP2 interpolated the bands from 321 k-points that symmetry leaves distinct, and misses further points near the edges by about 1 meV.", "The undoped values hang on the gap, and the coefficient above all on the assumption that electrons and holes have the same relaxation time. At 300 K they hold only for a perfect crystal, since a real one's defects can outnumber so few carriers. At 300 K the coefficient can be tens of μV/K off, since the sums count no state over 18 kT from the Fermi level.", "Each mass is that of one parabolic band with as many holes and the same conductivity or Seebeck coefficient. Those are of the holes alone, and count the undoped crystal's own among them.", "While one sign of carrier conducts, the coefficient depends on how the relaxation time changes with energy, and not on its length. The second set of values has scattering in proportion to the density of states, which in doped crystals missed measurements by more, nearly always falling short, and sometimes had the wrong sign.", "The highest power factor is sought among the dopings of 10¹⁷ to 10²¹ per cm³ that give the coefficient the carriers' own sign, and leave the Fermi level within 0.5 eV of the gap.", "Doping only moves the Fermi level in the static crystal's bands, which is crude at 10²¹ per cm³. Phonon drag and polarons are left out, and whether the crystal can be so doped or so heated isn't calculated.", "The remaining notes are on the crystal's structure and ground state.", "The gap of an oxide of Zn, Cd, In or tetravalent Sn in r²SCAN is often half the real one."], "caution": "Some of these results are doubtful; see the notes after them.", "structure": {"cell": {"a": 3.66, "b": 13.643, "c": 6.087}, "sites": [["Cd", "4a", 0, 0.0644, 0], ["Cd", "4a", 0, 0.3306, 0.0594], ["O", "4a", 0, 0.0795, 0.6419], ["S", "4a", 0, 0.3188, 0.6351]], "relaxed_in": "r²SCAN", "starting_structure": "a calculated one from the Open Quantum Materials Database"}, "values": {"net_doping_per_cm3": [1e+18, 1e+19, 1e+20, 1e+21], "seebeck_coefficient_microvolt_per_K": {"300 K": [619, 422, 232, 74], "600 K": [308, 499, 309, 121], "900 K": [-102, 289, 341, 150]}, "seebeck_coefficient_with_scattering_by_density_of_states_microvolt_per_K": {"300 K": [548, 353, 175, 62], "600 K": [-434, 98, 265, 107], "900 K": [-243, -309, 117, 136]}, "seebeck_coefficient_by_axis_microvolt_per_K": {"a": {"300 K": [619, 421, 232, 75], "600 K": [521, 504, 310, 124], "900 K": [115, 434, 346, 152]}, "b": {"300 K": [633, 436, 248, 60], "600 K": [-95, 471, 298, 92], "900 K": [-258, -44, 306, 117]}, "c": {"300 K": [586, 389, 198, 55], "600 K": [-405, 354, 273, 97], "900 K": [-302, -304, 248, 148]}}, "conductivity_over_relaxation_time_1e18_per_ohm_m_s": {"300 K": [0.036, 0.36, 3.6, 35], "600 K": [0.056, 0.35, 3.5, 33], "900 K": [0.49, 0.48, 3.3, 31]}, "conductivity_over_relaxation_time_by_axis_1e18_per_ohm_m_s": {"a": {"300 K": [0.098, 0.98, 9.7, 94], "600 K": [0.12, 0.95, 9.4, 91], "900 K": [0.67, 1.1, 9.0, 86]}, "b": {"300 K": [0.0089, 0.089, 0.91, 9.6], "600 K": [0.027, 0.091, 0.89, 7.9], "900 K": [0.41, 0.21, 0.78, 6.6]}, "c": {"300 K": [0.0026, 0.026, 0.24, 1.5], "600 K": [0.02, 0.021, 0.18, 1.4], "900 K": [0.4, 0.15, 0.16, 1.3]}}, "undoped_seebeck_coefficient_microvolt_per_K": {"300 K": -513, "600 K": -228, "900 K": -141}, "undoped_seebeck_coefficient_with_scattering_by_density_of_states_microvolt_per_K": {"300 K": -750, "600 K": -355, "900 K": -230}, "undoped_seebeck_coefficient_by_axis_microvolt_per_K": {"a": {"300 K": -172, "600 K": -4, "900 K": 47}, "b": {"300 K": -728, "600 K": -367, "900 K": -261}, "c": {"300 K": -789, "600 K": -409, "900 K": -291}}, "undoped_conductivity_over_relaxation_time_1e18_per_ohm_m_s": {"300 K": 0.00026, "600 K": 0.071, "900 K": 0.55}, "undoped_conductivity_over_relaxation_time_by_axis_1e18_per_ohm_m_s": {"a": {"300 K": 0.00033, "600 K": 0.089, "900 K": 0.68}, "b": {"300 K": 0.00023, "600 K": 0.062, "900 K": 0.48}, "c": {"300 K": 0.00023, "600 K": 0.062, "900 K": 0.48}}, "undoped_carriers_of_each_sign_per_cm3": {"300 K": 1000000000000000.0, "600 K": 3.2e+17, "900 K": 2.7e+18}, "fermi_level_below_the_valence_band_top_eV": {"300 K": [-0.12, -0.05, 0.01, 0.13], "600 K": [-0.29, -0.17, -0.05, 0.12], "900 K": [-0.39, -0.3, -0.12, 0.1]}, "conductivity_mass_in_electron_masses": {"300 K": [0.77, 0.77, 0.78, 0.81], "600 K": [0.8, 0.8, 0.81, 0.85], "900 K": [0.85, 0.85, 0.85, 0.9]}, "seebeck_mass_in_electron_masses": {"300 K": [2.6, 2.7, 2.7, 2.5], "600 K": [2.5, 2.5, 2.5, 2.3], "900 K": [2.3, 2.3, 2.3, 2.0]}, "highest_power_factor_over_relaxation_time_1e10_W_per_m_K2_s": {"300 K": 25, "600 K": 53, "900 K": 72}, "doping_at_that_power_factor_per_cm3": {"300 K": 4e+20, "600 K": 6e+20, "900 K": 7e+20}, "seebeck_coefficient_at_that_power_factor_microvolt_per_K": {"300 K": 135, "600 K": 163, "900 K": 175}, "gap_of_these_bands_eV": 0.47}, "ground_state": {"method": "r²SCAN", "program": "dft", "energy_above_hull_meV_per_atom": 94, "magnetic_order": "none"}, "notes_on_the_results": {"notes": ["The undoped crystal's own electrons and holes change the coefficient by 10 μV/K or more up to 10¹⁸ per cm³ at 600 K and up to 10¹⁹ at 900 K, and the second set's often at heavier doping and lower temperature too. Those values, of which some even have their sign reversed, hang on the gap, and on giving electrons and holes the same relaxation time. r²SCAN usually makes a gap too narrow. HSE06 gives these bands a gap of 1.06 eV.", "The bands have a gap of 0.47 eV, against a gap of 0.48 eV without spin–orbit coupling.", "Within 0.3 eV of their top, the valence bands have maxima at a point near k = (0, 0.76, 0) (2 valleys, in one spin–orbit branch), at the zone-boundary point k = (0, 1, 0) (one valley, in one spin–orbit branch, 0.02 eV lower) and at the zone-boundary point k = (0, 1, 0) (one valley, 0.06 eV lower). Here k is in the reciprocal axes of the conventional cell. Valleys with a barrier of under 15 meV between them count as one. Where the coupling parts the spins, a valley that is named for a point may lie beside it.", "The values without an axis are for grains of all orientations side by side. It can conduct under 5% as well along c as it does at best, so the coefficient there is of little use, and a few carriers of the other sign can set it.", "The remaining notes are on the crystal's structure and ground state.", "Another structure of this formula, one from Alexandria in space group I-42d, lies 22 meV per atom below the crystal."]}, "run_times": {"this_property": ["r²SCAN+SOC single point with band energies, 4 runs (8 atoms, 144 k-points): from 10 s (bands at 25 k-points) to 43 s (bands at 187 k-points) on 16 vCPUs, summing to 95 s.", "BoltzTraP2, band interpolation and Boltzmann transport (8 atoms, 10 bands, 321 irreducible k-points): 17 s on 4 vCPUs (AMD EPYC).", "BoltzTraP2, band interpolation and search for valleys (8 atoms, 10 bands, 321 irreducible k-points): 15 s on 4 vCPUs (AMD EPYC).", "Together these used 27 vCPU-minutes."]}}